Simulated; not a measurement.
{"formula": "Y4Mg3Pt2", "space_group": "P2/m", "property": "Bader charges", "method": {"name": "r²SCAN, with Bader's analysis of the density", "program": "our DFT code", "known_error": "In our tests on over 100 crystals, our DFT code's and VASP's mean charges of an element differed by 0.01 e in the median, and by about 0.3 e at most, in perchlorates, where our DFT code's match a calculation with all the electrons."}, "notes": ["Sites are numbered by element in the order of the structure's list, and are given only where an element's atoms differ by 0.05 e or more.", "A Bader charge is not an oxidation state: in a salt it's usually smaller, and in an alloy it also counts how the atoms share the space.", "Our own script averages the atoms' charges, and gives any maximum of the density on a bond between two like atoms of a non-metal or metalloid to those atoms.", "Electrons between the atoms, as in an electride, count as an atom's unless the density has a maximum there.", "The values leave out spin–orbit coupling."], "values": {"mean_charges_e": {"Y": 1.34, "Mg": -0.04, "Pt": -2.63}, "charges_of_unlike_sites_e": {"Y1": 1.16, "Y2": 1.53, "Mg1": 0.25, "Mg2": -0.18}, "mean_basin_volumes_Å3": {"Y": 20.3, "Mg": 25.0, "Pt": 35.9}}, "structure": {"cell": {"a": 7.559, "b": 3.728, "c": 8.422, "beta": 106.14}, "sites": [["Y", "2m", 0.0701, 0, 0.7149], ["Y", "2m", 0.3894, 0, 0.1705], ["Mg", "1b", 0, 0.5, 0], ["Mg", "2n", 0.3008, 0.5, 0.5121], ["Pt", "2n", 0.3275, 0.5, 0.8778]], "relaxed_in": "r²SCAN", "starting_structure": "a calculated one, made by putting other elements into a structure from the Materials Project or the Crystallography Open Database and relaxing it with the learned potential PET-OMat"}, "ground_state": {"method": "r²SCAN", "program": "our DFT code", "energy_above_hull_meV_per_atom": 46, "magnetic_order": "none"}, "run_times": {"this_property": ["Our DFT code, r²SCAN single point with Bader charges (9 atoms, 384 k-points): 14 s on 16 vCPUs (AMD EPYC)."]}}